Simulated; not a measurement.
{"material": "amorphous Si₃₅N₃₃H₂₁C₁₁ at 2.658 g/cm³", "nominal_atomic_percent": {"C": 11.0, "H": 21.0, "N": 33.0, "Si": 35.0}, "how_its_cells_were_made": "Learned potentials (NEPs) cooled 6 melts of about 118 atoms (starting temperature 4000 K) at 8.7 to 35 K/ps, at the stated density. Of several coolings of each, the amorphous one of lowest energy was annealed by the learned potential PET-MAD. The amorphous ones were 1 from NEP89 and 5 from the NEP fitted to PBEsol. VASP, in r²SCAN+rVV10 without spin, then relaxed each glass's atoms at 0 K. Springs hindered gas molecules from forming while it was hot. The density is an input. So fast a quench leaves far more dangling bonds than a real film has, and the composition may really crystallise or unmix.", "cell": "Number 2 of 6. One cell's values scatter about the glass's.", "atoms_in_the_cell": {"C": 13, "H": 25, "N": 39, "Si": 42}, "structure": {"method": "A learned potential's quench, last relaxed in r²SCAN+rVV10 by our DFT code.", "cubic_cell_side_angstrom": 10.601, "positions_angstrom": {"C": [[8.81, 5.0, 0.67], [7.63, 0.69, 7.6], [7.57, 2.15, 0.1], [8.34, 4.49, 8.39], [10.35, 4.72, 5.84], [5.18, 7.05, 4.57], [2.74, 1.77, 0.28], [4.12, 1.03, 6.77], [0.43, 3.88, 9.09], [0.92, 9.15, 7.93], [9.57, 0.17, 1.63], [2.72, 6.25, 3.3], [3.57, 8.63, 6.6]], "H": [[2.42, 8.89, 1.42], [8.71, 10.12, 1.67], [4.4, 2.62, 1.94], [10.54, 9.6, 7.73], [5.64, 9.6, 7.92], [10.57, 7.97, 5.2], [3.47, 3.17, 8.41], [6.84, 0.15, 7.08], [8.67, 7.63, 1.28], [7.18, 8.57, 7.52], [1.5, 4.12, 9.01], [3.49, 6.76, 2.7], [5.84, 6.99, 5.45], [10.6, 0.35, 9.77], [8.8, 7.0, 3.23], [9.2, 8.97, 8.74], [8.47, 10.59, 7.71], [10.39, 10.23, 1.12], [10.09, 10.13, 4.25], [7.93, 9.32, 4.19], [3.36, 5.19, 10.58], [10.4, 8.58, 2.48], [5.25, 5.4, 7.71], [2.78, 2.69, 10.29], [10.39, 4.7, 3.12]], "N": [[0.44, 7.8, 2.52], [10.49, 7.33, 10.22], [4.19, 4.15, 4.64], [5.08, 6.36, 8.06], [5.09, 7.86, 10.39], [1.63, 1.26, 8.12], [5.65, 3.56, 7.18], [7.57, 7.17, 9.62], [1.42, 0.6, 2.69], [2.98, 9.01, 3.74], [2.77, 5.98, 6.25], [0.24, 6.4, 7.67], [6.08, 4.86, 10.17], [5.27, 1.49, 9.26], [7.1, 0.82, 2.86], [7.06, 4.79, 5.56], [3.48, 9.92, 9.34], [2.38, 8.12, 0.76], [1.73, 10.57, 5.51], [3.65, 1.34, 3.98], [1.93, 2.71, 5.61], [9.9, 1.19, 9.53], [10.54, 2.79, 1.28], [0.96, 7.73, 5.27], [10.29, 2.17, 4.01], [2.6, 7.18, 8.93], [5.34, 2.89, 1.66], [7.07, 9.85, 9.97], [1.08, 5.43, 1.06], [3.67, 4.99, 0.92], [8.06, 6.36, 3.48], [5.23, 0.14, 0.98], [8.14, 3.4, 3.03], [5.47, 9.98, 4.66], [2.2, 3.37, 2.77], [6.03, 2.24, 4.82], [10.07, 2.07, 6.79], [6.39, 8.57, 2.25], [6.19, 5.49, 2.17]], "Si": [[6.73, 9.84, 3.46], [0.99, 6.06, 6.17], [0.22, 2.96, 5.52], [0.16, 2.13, 8.4], [8.37, 1.92, 6.4], [2.28, 1.28, 6.55], [1.73, 2.01, 1.69], [7.84, 4.96, 2.33], [9.87, 3.35, 2.88], [5.95, 6.52, 9.56], [5.28, 4.51, 1.05], [3.43, 8.22, 10.03], [4.92, 0.98, 5.08], [6.95, 0.93, 9.37], [7.57, 2.03, 4.09], [9.31, 1.59, 0.46], [8.86, 6.79, 0.08], [2.39, 4.93, 2.04], [8.32, 6.01, 5.4], [1.74, 7.75, 3.64], [1.78, 9.07, 6.35], [0.83, 7.53, 8.75], [2.98, 2.93, 4.25], [10.02, 4.85, 7.81], [3.73, 5.8, 4.77], [7.38, 3.87, 7.06], [4.27, 9.99, 7.67], [4.34, 8.68, 4.88], [5.66, 3.78, 5.44], [1.64, 10.44, 9.22], [7.67, 4.07, 10.02], [4.65, 2.4, 7.94], [10.56, 4.34, 0.28], [4.13, 0.77, 10.38], [2.47, 0.07, 3.92], [6.33, 1.53, 1.45], [7.77, 8.7, 8.86], [5.99, 9.19, 0.6], [10.39, 0.59, 3.27], [6.33, 6.96, 3.04], [3.56, 6.96, 7.49], [0.95, 7.17, 0.96]]}}, "density": {"method": "It's an input.", "g_per_cm3": 2.66}, "pressure": {"method": "The static pressure at that density, in r²SCAN+rVV10 by our DFT code.", "known_error": "It was within 1.5 GPa of VASP's in 19 films. It depends on the quench, and isn't a prediction of a deposited film's stress.", "gpa": -0.2}, "thermal_conductivity": {"method": "Calculated by the harmonic theory of Allen and Feldman, in r²SCAN+rVV10 without spin, by our plane-wave PAW DFT code. That relaxed the cell's atoms again at its volume, to 0.003 eV/Å, and found its force constants by perturbation theory, at 500 eV and the k-point (¼, ¼, ¼). They were interpolated to 4×4×4 wavevectors, with the long-ranged forces of the Born charges. A mode's diffusivity sums its couplings to the others by the heat flux, and we gave that sum's delta function a Gaussian's standard deviation of 1.8 meV, which is four spacings of the lower half of the modes. The modes have Bose–Einstein statistics, and the structure is frozen at every temperature. Anharmonicity, the long free paths of sound waves, any electrons' heat and a film's interfaces are left out.", "known_error": "It failed its check, and can read far too low. For 17 films of silicon nitride, silicon and carbon at room temperature, it gave a median 0.7 of the measured value, and 0.4 to 1.0 for eight in ten. It told them apart no better than one constant does. Hydrogenated silicon came out at a third of the measured value, and a bulk diamond-like carbon at under a tenth. Three carbon films read 0.8 to 1.5 at room temperature, and 0.4 to 0.9 at 100 K.", "cautions": ["Some of these results are doubtful; see the notes after them."], "at_300_k_w_per_m_k": 1.11, "along_x_y_and_z_at_300_k_w_per_m_k": [1.02, 1.16, 1.16], "by_temperature_w_per_m_k": {"100 K": 0.437, "150 K": 0.685, "200 K": 0.871, "250 K": 1.01, "300 K": 1.11, "400 K": 1.26, "500 K": 1.34, "600 K": 1.4}, "notes_on_the_results": {"cautions": ["In this cell, halving or doubling the Gaussian changes the value at 100 K by 20%."]}}, "dielectric_response": {"method": "Perturbation theory in r²SCAN+rVV10 by our DFT code, on a shifted 2×2×2 mesh, with the ions' part from the harmonic modes at Γ. One soft mode can dominate that part in a cell.", "known_error": "These weren't checked against measurements, and defect levels in a quenched cell's gap can inflate them. In 16 cells the electronic constant was a median 7% above that of a method in VASP, and the static one 11%.", "electronic_dielectric_constant": 4.66, "static_dielectric_constant": 8.56, "mean_born_charges_e": {"C": -2.05, "H": 0.03, "N": -2.52, "Si": 2.96}}, "run_times": ["r²SCAN+rVV10 relaxation, perturbation theory with a field and Allen–Feldman sums in our DFT code (119 atoms): 829 s on 16 vCPUs (AMD EPYC)."]}